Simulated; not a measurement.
{"material": "amorphous SiO₂/largely crystalline HfO₂ with an oxide layer of 50% Mg and 50% W, at 3.6×10¹⁴ cations/cm²", "family": "thinner and thicker dipole layers between amorphous silica and largely crystalline hafnia", "design": {"dopant": "Mg", "codopant": "W", "share": 50, "cations": 4}, "added_cations_1e14_per_cm2": {"Mg": 1.81, "W": 1.81}, "method": "Learned potentials made this structure. NEP89 quenched the two films, and PET-MAD relaxed them, and then, with every mass set to 25 u, melted the middle of the stack at 5000 K, held it at 3200 K for 4.5 ps, cooled it to 1400 K in 9 ps and then to 100 K, and relaxed it. r²SCAN at 500 eV (PAW, Γ point, dipole correction) then relaxed it for up to 12 steps, towards 0.12 eV/Å. Atoms tagged 0 stayed where the potentials put them, and those tagged 2 moved as one body. The undoped stacks' and crystalline oxides' values were calculated beforehand in the DFT code, with the same PAW files. A threshold shift is the vacuum step of a blank, which is the same stack with a layer of HfO₂, less this stack's. The blank's layer has as many cations as this one. What HSE06 adds to the blank is taken from a blank with eight. No cell was tested for whether bonds still join the silica to the hafnia.", "check_against_measurements": "At this dose the method failed its check. With La, Al and Y, mean shifts from the blank were 0.165 V off, where predicting no shift gives 0.166, though the three came out in the measured order. From the stack with no layer, which wasn't the check's zero, they were 0.05 V off. The measured values were interpolated or scaled from other doses, and the other elements and quantities are unchecked at this one. Measured with Mg alone, in other stacks: −0.2 V (Ritzenthaler et al., ICICDT 2015) and −0.5 V (Sato et al., VLSI Symposium 2008), both at unknown doses. No measured shift was compared for W.", "limits": "There is no silicon channel, gate metal or fixed charge, and the layer was put at the interface by hand. The potentials have no explicit long-range electrostatics. PET-MAD's energies favour large dipoles more than r²SCAN's do, so it probably exaggerates differences between layers. The slab's free faces can set its gap. The melt's height is fixed by an assumed volume for each oxide, which the added thickness mostly repeats.", "note": "This is one small glass. Its step scatters from glass to glass by 0.6 to 1.2 V, depending on the layer, so only the mean of many is a prediction. A state's shares are as the DFT code divides it among the atoms, and another division would give other shares.", "zero_of_the_shifts": "The blank only adds HfO₂ to HfO₂, which should shift nothing, yet its vacuum step lies 0.21 ± 0.05 V from that of the stack with no layer, for an unknown cause. So the zero of these shifts is unsure by about that much, and those from the blank were mostly more negative than the measured ones.", "threshold_shift_of_all_cells_V": {"mean": -0.209, "standard_error": 0.069, "cells": 128, "mean_from_the_stack_with_no_layer": 0.004}, "r2SCAN": {"vacuum_step_hafnia_less_silica_eV": -1.923, "slab_gap_eV": 3.071, "highest_filled_state_shares": {"Si": 0.04, "O": 0.94, "Hf": 0.0, "W": 0.0, "Mg": 0.02}, "lowest_empty_state_shares": {"Si": 0.02, "O": 0.38, "Hf": 0.01, "W": 0.58, "Mg": 0.01}, "threshold_shift_V": 0.663, "largest_force_left_eV_per_angstrom": 0.298, "dopants": {"Mg": {"effective_coordination_number": 4.64, "oxygen_bond_angstrom": 1.999, "share_of_its_oxygens_on_Si": 0.12, "share_of_its_oxygens_on_Hf": 0.62}, "W": {"effective_coordination_number": 4.08, "oxygen_bond_angstrom": 1.795, "share_of_its_oxygens_on_Si": 0.22, "share_of_its_oxygens_on_Hf": 0.44}}, "Si_O_Si_bridges": 45, "oxygens_on_one_Si": 6, "O_O_bonds": 0}, "structure_from_the_learned_potentials": {"cell_angstrom": [10.5, 10.5, 28.0], "elements": "Si O Si O O O O O O Si O O O O Si Si O Si O Si O O O O Si O Si Si O O Si O O Si Si Si O O O Si O Si O O O Si Si Si Si O O O O O O O O O O O Si Si O O Si O O Si O O O O O O O Hf Hf O O Hf O O O Hf O O Hf O Hf O O Hf O Hf O O Hf Hf O O Hf O O Hf O O O O Hf Hf Hf O O O O O Hf O Hf O O O O O O O O Hf Hf O O O Hf Hf Hf O O O O O O Hf Hf O W O Mg O O O O O O Mg W O", "tags": "000101000011010100011110011110011111011001010010000110010001110111100011112121111121212121212111112212112121222211122122222112111221221212221222111111111111", "positions_angstrom": [[9.522, 5.212, 6.469], [1.116, 10.161, 7.679], [8.882, 2.516, 6.462], [1.746, 10.317, 12.013], [2.77, 6.05, 5.636], [7.814, 2.477, 13.099], [8.828, 3.955, 5.685], [6.67, 3.954, 9.035], [2.35, 8.626, 5.754], [1.227, 9.735, 6.09], [10.132, 9.085, 12.83], [9.779, 5.651, 12.715], [7.623, 1.512, 6.195], [4.242, 8.275, 10.082], [9.323, 7.994, 6.409], [3.505, 4.441, 9.16], [2.025, 3.406, 5.374], [4.542, 7.228, 8.92], [2.175, 1.933, 7.425], [2.858, 0.57, 11.145], [8.32, 0.66, 10.953], [0.792, 1.911, 9.566], [2.585, 2.136, 11.419], [5.944, 7.46, 8.101], [6.15, 8.318, 6.721], [4.319, 0.022, 11.512], [9.128, 8.956, 14.08], [10.109, 7.804, 9.598], [2.777, 0.28, 9.543], [8.635, 5.38, 7.836], [1.447, 2.0, 5.967], [6.592, 0.229, 12.938], [6.234, 2.133, 10.984], [6.211, 9.256, 13.484], [9.915, 5.008, 11.157], [1.462, 2.985, 10.632], [1.71, 0.561, 5.247], [4.31, 3.097, 9.489], [6.397, 9.682, 10.055], [3.375, 7.465, 6.205], [9.518, 6.581, 5.626], [7.288, 1.434, 12.037], [7.717, 8.217, 6.301], [4.395, 5.739, 9.521], [3.365, 7.484, 7.83], [2.111, 4.739, 6.35], [1.121, 8.834, 12.135], [8.258, 4.146, 8.812], [6.875, 0.624, 7.361], [3.033, 4.495, 7.646], [9.944, 7.774, 7.915], [5.068, 9.213, 14.646], [0.357, 3.745, 11.532], [5.924, 9.937, 6.813], [8.842, 2.826, 8.06], [8.812, 8.676, 10.04], [4.935, 7.755, 5.75], [0.576, 4.932, 6.849], [10.242, 9.147, 5.72], [0.824, 8.422, 10.538], [7.961, 10.034, 9.821], [5.844, 2.644, 9.512], [5.98, 1.523, 8.353], [10.187, 6.27, 10.182], [5.149, 9.246, 10.965], [8.708, 4.299, 10.363], [7.616, 8.475, 13.783], [1.67, 0.915, 8.577], [10.326, 1.927, 6.09], [8.086, 10.448, 8.206], [2.141, 4.311, 9.996], [2.133, 7.952, 13.068], [3.23, 0.463, 17.236], [8.379, 1.302, 18.883], [1.427, 4.605, 22.749], [1.328, 10.088, 16.984], [8.432, 6.05, 21.219], [6.518, 0.901, 16.903], [7.327, 3.43, 16.875], [10.305, 7.541, 18.617], [8.422, 6.555, 19.055], [1.437, 0.948, 19.034], [6.676, 2.214, 20.743], [10.339, 2.261, 18.665], [1.421, 2.162, 22.686], [4.2, 8.186, 16.867], [3.176, 3.457, 22.325], [1.595, 3.508, 18.987], [6.677, 3.464, 22.329], [10.261, 1.114, 17.012], [4.93, 9.856, 22.745], [3.114, 2.167, 18.504], [10.174, 7.457, 20.728], [3.247, 7.503, 18.602], [6.625, 6.165, 17.08], [9.842, 9.2, 17.652], [8.467, 0.001, 17.028], [5.04, 9.976, 17.47], [6.68, 10.184, 20.932], [8.433, 9.862, 22.743], [6.522, 2.342, 18.296], [3.18, 4.928, 20.933], [3.001, 5.836, 17.363], [6.561, 7.445, 18.645], [10.177, 10.183, 20.922], [4.936, 1.075, 19.033], [3.175, 2.207, 20.738], [1.354, 6.239, 19.127], [4.93, 0.799, 21.223], [10.18, 8.711, 22.311], [1.428, 0.796, 21.211], [10.169, 2.211, 20.732], [1.542, 0.65, 15.09], [10.148, 2.892, 14.724], [10.206, 6.317, 17.061], [8.428, 2.169, 22.695], [4.93, 6.046, 21.222], [4.934, 6.185, 19.027], [3.182, 8.709, 22.316], [6.69, 7.462, 20.737], [3.184, 7.456, 20.733], [3.182, 10.18, 20.925], [4.924, 4.608, 22.753], [2.061, 3.045, 16.654], [7.068, 9.053, 17.567], [1.43, 7.414, 22.681], [1.881, 8.61, 15.805], [1.184, 4.884, 17.504], [4.849, 5.309, 16.826], [8.44, 7.418, 22.694], [6.679, 4.935, 20.94], [4.713, 3.432, 17.834], [8.428, 0.803, 21.217], [1.429, 6.042, 21.215], [3.433, 7.917, 14.79], [4.923, 2.164, 22.699], [2.36, 3.058, 13.828], [4.935, 7.415, 22.692], [8.43, 4.612, 22.75], [10.179, 4.929, 20.929], [1.639, 8.704, 18.532], [6.685, 8.712, 22.321], [10.176, 3.458, 22.321], [1.431, 9.856, 22.736], [10.018, 5.847, 14.531], [8.578, 5.061, 15.158], [8.182, 3.042, 14.871], [5.581, 8.386, 12.26], [4.271, 6.111, 15.098], [4.91, 8.818, 19.096], [9.853, 3.93, 17.791], [8.969, 10.166, 15.125], [9.816, 7.613, 14.808], [8.378, 5.16, 17.254], [1.344, 2.417, 15.029], [1.024, 5.201, 15.195]]}, "structure_after_r2SCAN": {"cell_angstrom": [10.5, 10.5, 28.0], "elements": "Si O Si O O O O O O Si O O O O Si Si O Si O Si O O O O Si O Si Si O O Si O O Si Si Si O O O Si O Si O O O Si Si Si Si O O O O O O O O O O O Si Si O O Si O O Si O O O O O O O Hf Hf O O Hf O O O Hf O O Hf O Hf O O Hf O Hf O O Hf Hf O O Hf O O Hf O O O O Hf Hf Hf O O O O O Hf O Hf O O O O O O O O Hf Hf O O O Hf Hf Hf O O O O O O Hf Hf O W O Mg O O O O O O Mg W O", "tags": "000101000011010100011110011110011111011001010010000110010001110111100011112121111121212121212111112212112121222211122122222112111221221212221222111111111111", "positions_angstrom": [[9.522, 5.212, 6.469], [1.116, 10.161, 7.679], [8.882, 2.516, 6.462], [1.909, 10.244, 11.891], [2.77, 6.05, 5.636], [8.0, 2.479, 12.93], [8.828, 3.955, 5.685], [6.67, 3.954, 9.035], [2.35, 8.626, 5.754], [1.227, 9.735, 6.09], [10.333, 8.936, 12.554], [9.956, 5.747, 12.608], [7.623, 1.512, 6.195], [4.281, 8.268, 10.107], [9.323, 7.994, 6.409], [3.496, 4.443, 9.158], [2.025, 3.406, 5.374], [4.542, 7.228, 8.92], [2.175, 1.933, 7.425], [2.959, 0.589, 11.044], [8.402, 0.683, 10.848], [0.758, 1.871, 9.55], [2.586, 2.125, 11.311], [5.944, 7.46, 8.101], [6.15, 8.318, 6.721], [4.448, 0.111, 11.384], [9.294, 8.873, 13.761], [10.219, 7.787, 9.542], [2.853, 0.303, 9.455], [8.635, 5.38, 7.836], [1.447, 2.0, 5.967], [6.693, 0.252, 12.817], [6.273, 2.135, 10.942], [6.415, 9.306, 13.42], [9.974, 5.024, 11.101], [1.435, 2.974, 10.58], [1.71, 0.561, 5.247], [4.311, 3.108, 9.488], [6.541, 9.503, 10.196], [3.375, 7.465, 6.205], [9.518, 6.581, 5.626], [7.392, 1.46, 11.917], [7.717, 8.217, 6.301], [4.376, 5.746, 9.529], [3.365, 7.484, 7.83], [2.111, 4.739, 6.35], [1.338, 8.737, 11.921], [8.258, 4.146, 8.812], [6.875, 0.624, 7.361], [3.033, 4.495, 7.646], [9.944, 7.774, 7.915], [5.47, 9.269, 14.75], [0.34, 3.707, 11.499], [5.924, 9.937, 6.813], [8.842, 2.826, 8.06], [8.984, 8.708, 10.046], [4.935, 7.755, 5.75], [0.576, 4.932, 6.849], [10.242, 9.147, 5.72], [1.048, 8.358, 10.33], [8.044, 9.991, 9.804], [5.841, 2.654, 9.493], [5.98, 1.523, 8.353], [10.266, 6.256, 10.1], [5.184, 9.236, 10.991], [8.718, 4.347, 10.353], [7.777, 8.427, 13.377], [1.67, 0.915, 8.577], [10.326, 1.927, 6.09], [8.086, 10.448, 8.206], [2.113, 4.304, 9.96], [2.361, 7.844, 12.832], [3.609, 0.179, 16.802], [8.734, 1.061, 18.453], [1.742, 4.353, 22.254], [1.689, 9.831, 16.678], [8.747, 5.798, 20.724], [6.838, 0.667, 16.506], [7.788, 3.124, 16.523], [10.606, 7.305, 18.151], [8.735, 6.308, 18.561], [1.782, 0.7, 18.536], [6.99, 1.962, 20.248], [10.704, 2.058, 18.199], [1.736, 1.909, 22.192], [4.919, 7.559, 16.474], [3.491, 3.205, 21.831], [1.953, 3.287, 18.554], [6.992, 3.212, 21.835], [10.616, 0.896, 16.563], [5.245, 9.603, 22.251], [3.487, 1.943, 18.033], [10.489, 7.205, 20.234], [3.557, 7.273, 18.106], [6.977, 5.857, 16.636], [10.203, 8.969, 17.169], [8.793, -0.188, 16.666], [5.42, 9.693, 16.892], [6.995, 9.932, 20.438], [8.748, 9.61, 22.249], [6.815, 2.122, 17.876], [3.495, 4.676, 20.439], [3.282, 5.591, 16.867], [6.808, 7.201, 18.133], [10.492, 9.931, 20.427], [5.25, 0.886, 18.588], [3.49, 1.955, 20.243], [1.63, 5.983, 18.627], [5.245, 0.546, 20.729], [10.495, 8.459, 21.817], [1.743, 0.543, 20.716], [10.484, 1.959, 20.237], [1.818, 0.166, 14.711], [10.511, 2.566, 14.309], [10.549, 6.121, 16.526], [8.743, 1.917, 22.2], [5.245, 5.794, 20.728], [5.207, 5.933, 18.591], [3.497, 8.457, 21.821], [7.005, 7.21, 20.242], [3.499, 7.203, 20.238], [3.497, 9.928, 20.43], [5.239, 4.355, 22.259], [2.288, 2.694, 16.293], [7.452, 8.832, 17.183], [1.745, 7.162, 22.187], [2.513, 8.246, 15.683], [1.53, 4.624, 17.028], [5.133, 5.199, 16.282], [8.755, 7.166, 22.199], [6.994, 4.683, 20.445], [5.046, 3.232, 17.286], [8.743, 0.55, 20.722], [1.744, 5.789, 20.72], [3.86, 7.714, 14.334], [5.238, 1.912, 22.205], [2.789, 2.624, 13.641], [5.25, 7.163, 22.197], [8.744, 4.36, 22.256], [10.494, 4.676, 20.435], [1.927, 8.468, 18.23], [7.0, 8.46, 21.827], [10.491, 3.206, 21.827], [1.746, 9.603, 22.242], [10.317, 5.856, 14.421], [8.951, 4.855, 14.882], [8.596, 2.873, 14.64], [5.369, 8.459, 12.441], [4.573, 5.885, 14.494], [5.165, 8.615, 18.598], [10.199, 3.756, 17.4], [9.088, 10.152, 14.71], [9.935, 7.641, 14.65], [8.678, 4.908, 16.923], [1.634, 1.959, 14.694], [1.353, 5.028, 14.749]]}, "run_times": ["melt and quench of 2 cells with the learned potential PET-MAD, 64 runs (156 atoms): 2,168 to 6,032 s each on 4 vCPUs (AMD EPYC, Intel Xeon).", "r²SCAN relaxation, 128 runs (156 atoms): 76 to 901 s each on 16 vCPUs (AMD EPYC, Intel Xeon).", "HSE06 single point, 4 runs (156 atoms): 387 to 695 s each on 16 vCPUs (AMD EPYC)."]}